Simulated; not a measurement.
{"formula": "SrSc2O4", "space_group": "Pnma", "property": "doping limits", "method": {"name": "r²SCAN supercells of the charged native defects, at one k-point, corrected for their size, and set against HSE06's band edges", "program": "VASP 6.6.1, with our DFT code for the band edges and the permittivity, and pydefect 0.10.1 for the correction", "known_error": "Where two crystals' limits differed by 0.75 eV or more, the one with the lower value had reached the higher measured carrier density in 26 of 26 p-type pairs, mostly against three oxides, and 36 of 47 n-type ones, and in wide gaps the limits can be too hopeful by 0.7 eV or more."}, "notes": ["The limits are from vacancies of Sr, Sc and O; interstitial Sr, Sc and O; the antisites O on Sr, O on Sc, Sr on O, Sc on O, Sc on Sr and Sr on Sc. Of the sites of O, only three were calculated. Net charges are in brackets, with any spin. With its electrons paired, each is taken at its usual charges, or, if it has none, at growing charges of both signs, up to one that is too great for it, and beyond 4 only as far as its ions' full charges lead. Unpaired electrons are tried where one of those states has a level for them. A listed state needn't be the defect's stable one anywhere in the gap, and at a high charge may include carriers that the host traps beside it. The supercell has 84 atoms, and its images lie 9.6 Å apart. There, at one mean-value k-point, away from Γ, VASP relaxed 105 defect structures with PBEsol, and then, with r²SCAN, each defect's best at each charge that it held. A relaxation stops, often at its first step in the second functional, once it is predicted to gain under 4 meV more in the first or 8 meV in the second, and that gain is counted. One that runs out of steps may have up to 50 meV left. The size correction (after Kumagai and Oba) uses a static permittivity of 16 to 21 by axis.", "A limit is the Fermi level at which the first of these native defects costs nothing, and says nothing of whether a dopant dissolves or is shallow.", "The remaining notes are on the crystal's structure and ground state.", "The gap in r²SCAN is typically 20 to 30% too narrow, by our tests."], "caution": "Some of these results are doubtful; see the notes after them.", "values": {"host_band_gap_eV": 5.15, "p_type_limit_above_valence_band_eV": 0.59, "n_type_limit_below_conduction_band_eV": 0.08, "growth_for_these_limits": "the best for each doping"}, "structure": {"cell": {"a": 9.696, "b": 3.186, "c": 11.295}, "sites": [["Sr", "4c", 0.2447, 0.25, 0.1537], ["Sc", "4c", 0.0697, 0.25, 0.39], ["Sc", "4c", 0.0787, 0.25, 0.8939], ["O", "4c", 0.0745, 0.25, 0.5737], ["O", "4c", 0.2925, 0.25, 0.8403], ["O", "4c", 0.3835, 0.25, 0.5205], ["O", "4c", 0.4782, 0.25, 0.2834]], "relaxed_in": "r²SCAN", "starting_structure": "a calculated one from the Alexandria database"}, "ground_state": {"method": "r²SCAN", "program": "our DFT code", "energy_above_hull_meV_per_atom": 0, "magnetic_order": "none"}, "notes_on_the_results": {"notes": ["Aligned by the mean electrostatic potential, HSE06's valence-band top lies 0.71 eV below r²SCAN's, and its conduction-band bottom 0.43 eV above r²SCAN's, whose gap is 4.01 eV with the supercell's settings. The chemical potentials are bounded by the crystal's competing phases, calculated in our DFT code with r²SCAN at 0 K, and by O₂ at 1000 K and 1 bar, with free energies from CODATA and the NIST-JANAF tables. Any lower form of its own formula is ignored.", "p-type limit: 0.59 eV, counted from the valence-band top into the gap. With the Fermi level there, the O vacancy (2+) costs nothing. This is in the growth that favours p-type doping most, with chemical potentials, counted from the elements at 0 K, of −5.14 eV for Sr, −7.99 eV for Sc and −1.10 eV for O, in equilibrium with O₂ gas at 1000 K and 1 bar and solid Sc₂O₃ from the Materials Project.", "In that growth, with the Fermi level at the valence-band top, the formation energies, in the order in which the donors would pin it, are −1.19 eV for the O vacancy (2+), −0.39 eV for Sc on Sr (+), 0.53 eV for Sc on O (5+), 1.46 eV for interstitial Sc (3+), 2.63 eV for Sr on O (4+), 3.05 eV for Sc on O (4+, spin 1/2), 1.88 eV for the O vacancy (+, spin 1/2), 6.10 eV for Sr on O (3+, spin 1/2), 6.62 eV for Sc on O (3+), 5.18 eV for interstitial Sc (2+, spin 1/2), 5.78 eV for interstitial Sr (2+), 9.97 eV for Sr on O (2+), 10.31 eV for Sc on O (2+, spin 1/2), 5.70 eV for O on Sc (+, spin 1), 14.82 eV for Sr on O (+, spin 1/2) and 15.05 eV for Sc on O (+, spin 1). Around the O vacancy (2+), its 3 nearest Sc (at first 2.08 to 2.16 Å away) move about 0.2 Å outwards.", "n-type limit: 0.08 eV, counted from the conduction-band bottom into the gap. With the Fermi level there, the Sr vacancy (2−) costs nothing. This is in the growth that favours n-type doping most, with chemical potentials, counted from the elements at 0 K, of 0.00 eV for Sr, −0.28 eV for Sc and −6.24 eV for O, in equilibrium with elemental Sr and solid Sc₂O₃ from the Materials Project.", "In that growth, with the Fermi level at the conduction-band bottom, the formation energies, in the order in which the acceptors would pin it, are −0.15 eV for the Sr vacancy (2−), 1.36 eV for the Sc vacancy (3−), 2.98 eV for O on Sr (4−), 0.87 eV for Sr on Sc (−), 4.53 eV for O on Sc (5−), 2.64 eV for interstitial O (2−), 6.45 eV for O on Sc (4−, spin 1/2), 5.03 eV for O on Sr (3−, spin 1/2), 4.81 eV for the Sc vacancy (2−, spin 1/2), 8.53 eV for O on Sc (3−), 7.06 eV for O on Sr (2−), 5.05 eV for interstitial O (−, spin 1/2), 11.94 eV for O on Sc (2−, spin 1/2), 6.41 eV for Sc on O (−, spin 1) and 15.79 eV for O on Sc (−). Around the Sr vacancy (2−), its 8 nearest O (at first 2.52 to 2.70 Å away) move about 0.1 Å outwards.", "HSE06 often falls short in a gap this wide. DD-RSH-CAM, a hybrid whose exact exchange follows the crystal's screening in r²SCAN, puts the band edges 6.5 eV apart, by our DFT code and without spin–orbit coupling. In oxides that is often 0.5 eV or more too wide. With its edges in place of HSE06's, the same defects would give a p-type limit of 1.40 eV and an n-type limit of 0.65 eV. In our tests on four oxides and nitrides, published n-type limits lay within about 0.2 eV of DD-RSH-CAM's, and three p-type ones between the two hybrids'.", "O on Sr (2+), O on Sr (+), O on Sc (3+) and O on Sc (2+) are left out, since each doesn't hold that charge here, and takes electrons from the valence band or from distant atoms. Sr on O (2−), Sr on O (−), Sc on O (3−) and Sc on O (2−) are left out, since each doesn't hold that charge here, and gives electrons to the conduction band or to distant atoms. Whether a defect holds a charge was tested only in PBEsol or r²SCAN, so a state that is left out might be held with the Fermi level between r²SCAN's band edge and HSE06's. Both limits lie beyond r²SCAN's own band edges, so such a state could pin the Fermi level sooner. A hole or an electron in a wide orbital that is made of a band's own states is taken to move with that band's edge from r²SCAN to HSE06. The formation energies above include that change, which is 0.43 eV for Sr on O (+, spin 1/2).", "The remaining notes are on the crystal's structure and ground state.", "Only estimates put some other structures of this formula higher, so one may still be lower. They rest partly on a stored DFT result in ABINIT's r²SCAN, shifted by a fit to the scale of our DFT code's r²SCAN, and partly on a structure that a learned potential relaxed, and DFT didn't."]}, "run_times": {"this_property": ["Our DFT code, r²SCAN single point (28 atoms, 24 k-points): 12 s on 4 vCPUs (AMD EPYC).", "Our DFT code, HSE06 single point with band energies (28 atoms, 24 k-points, bands at 1 k-point): 1.9 min on 16 vCPUs (AMD EPYC).", "Our DFT code, r²SCAN single point with band energies (28 atoms, 81 k-points, bands at 4 k-points): 7 s on 16 vCPUs (AMD EPYC).", "Our DFT code, r²SCAN DFPT Γ-point phonons, permittivity and Born charges with their ground state (28 atoms, 24 k-points, further k-points of its own for the field's response): 60 s on 16 vCPUs (AMD EPYC).", "pydefect, finite-size charge corrections, 141 runs: 2 to 4 s each on 4 vCPUs (AMD EPYC), summing to 6.4 min.", "Our DFT code, r²SCAN DFPT permittivity and Born charges with their ground state (28 atoms, 24 k-points, further k-points of its own for the field's response): 25 s on 16 vCPUs (AMD EPYC).", "Our DFT code, RPA@r²SCAN dielectric matrix at one q-point with its ground state (28 atoms, 3 k-points, 1,456 empty bands, 150 eV screening cutoff): 47 s on 16 vCPUs (AMD EPYC).", "Our DFT code, DD-RSH-CAM single point (28 atoms, 24 k-points): 2.1 min on 16 vCPUs (AMD EPYC).", "Our DFT code, DD-RSH-CAM's screened stand-in single point with band energies (28 atoms, 24 k-points, bands at 1 k-point): 2.5 min on 16 vCPUs (AMD EPYC).", "Its runs, timed or not, include those on the perfect crystal, and any on an element, but not those behind its hull of competing phases."]}}